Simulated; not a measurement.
{"subject": "A step of wet etching: the Si–O bond of SiH₂(OSiH₃)–OSiH₃, attacked in water by F⁻, with 3 further water molecules", "context": "The cluster is a free molecule that stands for one site of hydrogen silsesquioxane, with no lattice to hold it. The etchant is met in ammonium fluoride and buffered HF. Clusters and etchants are crossed systematically, so this needn't be a workable etch, and one step's rate isn't a film's etch rate.", "cluster_smiles": "[SiH3]O[SiH2:1][O:2][SiH3]", "etchant_smiles": "[F-:3]", "numbered_atoms": "1 is the centre, 2 leaves it, and 3 or an atom like it attacks. Protons on N, O, S and halogens are free to move, so the names are of the starting forms.", "total_charge": -1, "method": {"search": "A learned potential (OrbMol-v2), with a correction for the solvent that we fitted to DFT, searched at random for the complexes, intermediates and saddles, with protons passing directly or by way of the other molecules. It kept only paths on which the named etchant breaks the named bond, though a water may bind the centre too, and which leave the cluster's other bonds whole. So an attack by another of the molecules, on another bond or on a capping group may be faster. Most of that search ran on a quicker network that we taught to copy the potential, which then refined the lowest. All structures are closed shells, so no path by way of radicals, or of the solid's own electrons and holes, was searched.", "structures_and_vibrations": "B3LYP-D4 in PySCF, in a C-PCM continuum of water with SMD's radii (but at least 2 Å for metals), then converged the lowest candidates, followed each saddle downhill to both its ends by relaxations in short steps, and gave the vibrations, by differences of its forces. Its basis is def2-SVP on H to F, and def2-TZVP on heavier atoms without the main groups' f functions, with diffuse functions on N, chalcogens and halogens. Every structure, vibration and energy here is from DFT or beyond. ", "energies": "Final energies are single points by PySCF, in the def2-TZVPD basis with density fitting, in SMD's continuum of water at 25 °C, with SMD18's radii for Br and I and at least 2 Å for each metal. Elements past Kr have def2's scalar-relativistic core potentials, and there is no other relativity, no spin–orbit coupling and no counterpoise correction. The second continuum is C-PCM, with 1.2 times the van der Waals radii (1.32 Å for H, and at least 2.4 Å for metals) and no surface tensions. The values in a vacuum are on the same structures. There most ions with two or more negative charges don't bind their last electrons, which only the basis holds in. CCSD(T) is a composite estimate of its basis limit in a vacuum, with ωB97M-V's solvation energy added: Hartree–Fock in quadruple zeta, MP2's correlation extrapolated from triple and quadruple zeta (both by PySCF), and Psi4's DLPNO-CCSD(T) less its local MP2 in triple zeta, with its normal cut-offs, but for a tight one on pairs and looser ones on triples. The bases are jun-cc-pV(n+d)Z for H, B to F and Al to Cl, cc-pwCVnZ for the d block, and aug-cc-pwCVnZ less its highest diffuse shell for the heavier p block, with core potentials from Cu on. The d block's outer cores and the heavier p block's d shells are correlated, and other cores are frozen. On 14 small reactions of ours, the local approximation was 0.014 eV (0.6% of their mean size) from canonical CCSD(T) on average, and at most 0.04 eV (3%), and bound every complex a little too weakly.", "charges_and_bond_orders": "Charges, Wiberg's bond orders (both in intrinsic atomic orbitals) and frontier levels are ωB97M-V's in SMD. Atoms are numbered by their lines in that point's own structure, and angles are in degrees.", "free_energies": "A free energy adds to each method's energy the zero-point and thermal terms of a rigid rotor and harmonic oscillator, with Grimme's free-rotor entropy for soft modes, at 1 mol/L. Each state is the lowest arrangement that was found for it, with no symmetry number or entropy of conformers, so values are for one bond. Changes of conformer and of hydrogen bonds, the moves of protons away from an intermediate's centre or within the reactants' and products' complexes, and a metal's uptake of water are all taken to be fast.", "barriers_and_rates": "The barrier is the largest rise in free energy along the path, from the separate reactants, their complex, or any intermediate that is reached before that rise's top. B3LYP-D4, with estimated thermal terms, judges which minima off the path are so reached. But where such a minimum seemed deep enough to raise the barrier, and its way in lay within about 30 kJ/mol of that top, ωB97M-V at 25 °C settles it for all methods. Every method's barrier is along the path that is lowest by ωB97M-V, which needn't be its own lowest. Rates are Eyring's, with no tunnelling or recrossing. The continuum is that of pure water at 25 °C at every temperature, which is a rough stand-in for a hot or concentrated bath, and its own entropy is counted in the energy. Bringing molecules together costs a gas's entropy here, so a barrier from the separate reactants probably grows too fast with temperature, by roughly 15 kJ/mol in 100 K, and these rates give no reliable activation energy."}, "known_errors": "These calculations missed their check against measurements, in every method. On 31 measured rates of molecules in water, ωB97M-V's barriers are 13 kJ/mol (17%) off on average, which is over a hundredfold in rate. It orders 49 of 53 clearly different pairs of molecules' rates rightly, but its differences are about as far off as the measured ones are large. Against 19 etch rates of Si, Ge and their compounds, each taken as one site's barrier, it's 27 kJ/mol (30%) off, and orders only 16 of 21 clear pairs rightly, so it doesn't predict selectivities. Its 22 activation energies are 30 kJ/mol (51%) too low on average. No molecule tested an oxidation, fluoride's attack on Si, or any bond of Si or Ge but Si–O, and nothing tested HfO₂, ZrO₂, a low-k film or any III–V compound but AlN. For Si–O bonds, ωB97M-V's barriers are 13 kJ/mol (19%) too high on average for four methylsiloxanes with H₃O⁺ and OH⁻, but 30 (30%) too low against six etch rates of silica. In our own tests, three new searches in place of the one, with an earlier and less thorough way of following them up, moved 102 barriers by 4 kJ/mol (6%) on average, 13 of them by over 10, and by at most 26. Converging and vibrating the structures again in a triple-zeta basis on every atom moved 21 smaller cases' barriers by 1.2 kJ/mol (1.4%) on average, and by at most 4. The forces leave out the grid's response. Adding it, on a finer grid, moved 34 structures' free energies by 0.3 kJ/mol on average (0.4% of a typical barrier), and by at most 3.", "separate_reactants": {"about": "The zero of every level is the cluster alone at 1 mol/L, and the etchant together with its waters at 1 mol/L, each in the continuum.", "cluster": {"centre": "Si3", "centre's_charge": 1.41, "centre's_neighbours": [{"atoms": "Si3–O4", "group": "O(Si), which leaves", "length_ang": 1.635, "bond_order": 0.73, "charge": -1.02, "hydrogen_bonds_accepted": 0}, {"atoms": "Si3–O2", "group": "O(Si)", "length_ang": 1.636, "bond_order": 0.73, "charge": -1.02, "hydrogen_bonds_accepted": 0, "angle_from_the_leaving_atom": 110}, {"atoms": "Si3–H9", "group": "H", "length_ang": 1.476, "bond_order": 0.88, "charge": -0.2, "angle_from_the_leaving_atom": 108}, {"atoms": "Si3–H10", "group": "H", "length_ang": 1.477, "bond_order": 0.87, "charge": -0.2, "angle_from_the_leaving_atom": 110}], "highest_filled_eV": -10.707, "lowest_empty_eV": 0.926}, "etchant_with_its_waters": {"molecules": "F⁻ + 3 H₂O", "highest_filled_eV": -11.043, "imaginary_modes_counted_as_real_per_cm": ["44i"]}}, "mechanism": "associative: the centre takes a new group, and the bond breaks afterwards", "lowest_path_found": [{"point": "the reactants' complex", "molecules": "Si₃H₈O₂ + F⁻ + 3 H₂O", "free_energy_at_25_C_kJ_per_mol": {"ωB97M-V": 25.4, "PBE0-D3(BJ)": 33.0, "r²SCAN-D4": 24.0, "LC-ωPBE-D3(BJ)": 31.7, "CCSD(T)": 31.0, "ωB97M-V in C-PCM": 33.9}, "energy_without_thermal_terms_by_ωB97M-V_kJ_per_mol": -40.6, "centre": "Si3", "centre's_charge": 1.39, "centre's_neighbours": [{"atoms": "Si3–O4", "group": "O(Si), which leaves", "length_ang": 1.637, "bond_order": 0.73, "charge": -1.01, "hydrogen_bonds_accepted": 0}, {"atoms": "Si3–O2", "group": "O(Si)", "length_ang": 1.636, "bond_order": 0.73, "charge": -1.01, "hydrogen_bonds_accepted": 0, "angle_from_the_leaving_atom": 112}, {"atoms": "Si3–H13", "group": "H", "length_ang": 1.473, "bond_order": 0.86, "charge": -0.21, "angle_from_the_leaving_atom": 112}, {"atoms": "Si3–H14", "group": "H", "length_ang": 1.481, "bond_order": 0.86, "charge": -0.21, "angle_from_the_leaving_atom": 105}]}, {"point": "held point 1", "what": "No clearly lower saddle was found for this part, in which Si3–F6 forms. So B3LYP-D4 held that bond at a series of lengths, and relaxed each structure from its neighbour, starting from an arrangement that the learned potential had searched for. This is that scan's highest point.", "scan's_lengths_ang": [1.81, 1.96, 2.11, 2.28, 2.44, 2.6, 2.76, 2.92, 3.08, 3.24, 3.4], "scan's_B3LYP-D4_energies_above_a_minimum_with_the_bond_whole_kJ_per_mol": [8.9, 7.3, 9.3, 11.4, 12.8, 13.9, 15.2, 16.8, 18.5, 20.2, 21.7], "free_energy_at_25_C_kJ_per_mol": {"ωB97M-V": 49.3, "PBE0-D3(BJ)": 51.0, "r²SCAN-D4": 45.0, "LC-ωPBE-D3(BJ)": 53.5, "CCSD(T)": 53.4, "ωB97M-V in C-PCM": 47.3}, "energy_without_thermal_terms_by_ωB97M-V_kJ_per_mol": -16.1, "centre": "Si3", "centre's_charge": 1.4, "centre's_neighbours": [{"atoms": "Si3–O4", "group": "O(Si), which leaves", "length_ang": 1.633, "bond_order": 0.73, "charge": -1.02, "hydrogen_bonds_accepted": 0}, {"atoms": "Si3–O2", "group": "O(Si)", "length_ang": 1.641, "bond_order": 0.72, "charge": -1.02, "hydrogen_bonds_accepted": 0, "angle_from_the_leaving_atom": 108}, {"atoms": "Si3–F6", "group": "F", "length_ang": 3.397, "bond_order": 0, "charge": -0.73, "hydrogen_bonds_accepted": 2, "angle_from_the_leaving_atom": 71}, {"atoms": "Si3–H13", "group": "H", "length_ang": 1.474, "bond_order": 0.88, "charge": -0.2, "angle_from_the_leaving_atom": 111}, {"atoms": "Si3–H14", "group": "H", "length_ang": 1.478, "bond_order": 0.86, "charge": -0.21, "angle_from_the_leaving_atom": 110}]}, {"point": "intermediate 1", "what": "an adduct", "molecules": "Si₃H₈O₂F⁻ + 3 H₂O", "free_energy_at_25_C_kJ_per_mol": {"ωB97M-V": 22.7, "PBE0-D3(BJ)": 28.3, "r²SCAN-D4": 21.2, "LC-ωPBE-D3(BJ)": 30.1, "CCSD(T)": 29.0, "ωB97M-V in C-PCM": 19.6}, "energy_without_thermal_terms_by_ωB97M-V_kJ_per_mol": -55.4, "centre": "Si3", "centre's_charge": 1.37, "centre's_neighbours": [{"atoms": "Si3–O4", "group": "O(Si), which leaves", "length_ang": 1.813, "bond_order": 0.49, "charge": -1.02, "hydrogen_bonds_accepted": 1}, {"atoms": "Si3–O2", "group": "O(Si)", "length_ang": 1.682, "bond_order": 0.67, "charge": -1.02, "hydrogen_bonds_accepted": 0, "angle_from_the_leaving_atom": 92}, {"atoms": "Si3–F6", "group": "F", "length_ang": 1.783, "bond_order": 0.42, "charge": -0.66, "hydrogen_bonds_accepted": 1, "angle_from_the_leaving_atom": 177}, {"atoms": "Si3–H13", "group": "H", "length_ang": 1.482, "bond_order": 0.85, "charge": -0.24, "angle_from_the_leaving_atom": 90}, {"atoms": "Si3–H14", "group": "H", "length_ang": 1.487, "bond_order": 0.84, "charge": -0.23, "angle_from_the_leaving_atom": 92}]}, {"point": "held point 2", "what": "No lower saddle was found for this part, in which Si3–O4 breaks. In its place this is the structure relaxed with Si3–O4 held apart, from which DFT falls to the bonded side when it's let go.", "force_left_on_that_bond_eV_per_ang": 0.1, "free_energy_at_25_C_kJ_per_mol": {"ωB97M-V": 68.0, "PBE0-D3(BJ)": 67.0, "r²SCAN-D4": 60.6, "LC-ωPBE-D3(BJ)": 74.5, "CCSD(T)": 71.0, "ωB97M-V in C-PCM": 67.5}, "energy_without_thermal_terms_by_ωB97M-V_kJ_per_mol": 0.3, "centre": "Si3", "centre's_charge": 1.45, "centre's_neighbours": [{"atoms": "Si3–O4", "group": "O(Si), which leaves", "length_ang": 3.367, "bond_order": 0, "charge": -1.07, "hydrogen_bonds_accepted": 2}, {"atoms": "Si3–O2", "group": "O(Si)", "length_ang": 1.621, "bond_order": 0.76, "charge": -1.01, "hydrogen_bonds_accepted": 0, "angle_from_the_leaving_atom": 78}, {"atoms": "Si3–F6", "group": "F", "length_ang": 1.628, "bond_order": 0.61, "charge": -0.59, "hydrogen_bonds_accepted": 0, "angle_from_the_leaving_atom": 175}, {"atoms": "Si3–H13", "group": "H", "length_ang": 1.469, "bond_order": 0.88, "charge": -0.19, "angle_from_the_leaving_atom": 73}, {"atoms": "Si3–H14", "group": "H", "length_ang": 1.472, "bond_order": 0.87, "charge": -0.2, "angle_from_the_leaving_atom": 71}]}, {"point": "the products' complex", "molecules": "Si₂H₆O₂F⁻ + SiH₄O + 2 H₂O", "free_energy_at_25_C_kJ_per_mol": {"ωB97M-V": 32.9, "PBE0-D3(BJ)": 35.3, "r²SCAN-D4": 29.5, "LC-ωPBE-D3(BJ)": 39.9, "CCSD(T)": 38.0, "ωB97M-V in C-PCM": 26.8}, "energy_without_thermal_terms_by_ωB97M-V_kJ_per_mol": -43.8, "centre": "Si3", "centre's_charge": 1.41, "centre's_neighbours": [{"atoms": "Si3–O4", "group": "OH(Si), which leaves", "length_ang": 3.676, "bond_order": 0, "charge": -0.91, "hydrogen_bonds_accepted": 1}, {"atoms": "Si3–O2", "group": "O(Si)", "length_ang": 1.805, "bond_order": 0.49, "charge": -1.01, "hydrogen_bonds_accepted": 1}, {"atoms": "Si3–F6", "group": "F", "length_ang": 1.762, "bond_order": 0.45, "charge": -0.69, "hydrogen_bonds_accepted": 0}, {"atoms": "Si3–O7", "group": "OH", "length_ang": 1.698, "bond_order": 0.67, "charge": -0.88, "hydrogen_bonds_accepted": 1}, {"atoms": "Si3–H13", "group": "H", "length_ang": 1.486, "bond_order": 0.83, "charge": -0.25}, {"atoms": "Si3–H14", "group": "H", "length_ang": 1.491, "bond_order": 0.83, "charge": -0.25}]}], "barrier": {"at_25_C_kJ_per_mol": {"ωB97M-V": 68.0, "PBE0-D3(BJ)": 67.0, "r²SCAN-D4": 60.6, "LC-ωPBE-D3(BJ)": 74.5, "CCSD(T)": 71.0, "ωB97M-V in C-PCM": 67.5}, "range_over_the_methods_kJ_per_mol": 13.9, "that_range_as_percent_of_ωB97M-V's_barrier": 20, "by_ωB97M-V_it_runs": "from the separate reactants to held point 2", "its_parts_by_ωB97M-V_kJ_per_mol": {"energy_in_a_vacuum": -54.9, "the_continuum": 55.3, "zero_point_energy": 8.0, "thermal_enthalpy": -3.6, "minus_T_times_entropy": 63.3}, "the_same_rise_by_the_structures'_B3LYP-D4_kJ_per_mol": 78.5}, "rates": [{"celsius": 25, "barrier_by_ωB97M-V_kJ_per_mol": 68.0, "log10_of_the_rate_per_second_with_1_mol_per_L_of_etchant": {"ωB97M-V": 0.9, "PBE0-D3(BJ)": 1.0, "r²SCAN-D4": 2.2, "LC-ωPBE-D3(BJ)": -0.3, "CCSD(T)": 0.4, "ωB97M-V in C-PCM": 1.0}, "log10_of_the_dilute_rate_constant_from_the_separate_reactants_by_ωB97M-V_L_per_mol_s": 0.9}, {"celsius": 80, "barrier_by_ωB97M-V_kJ_per_mol": 79.2, "log10_of_the_rate_per_second_with_1_mol_per_L_of_etchant": {"ωB97M-V": 1.2, "PBE0-D3(BJ)": 1.3, "r²SCAN-D4": 2.3, "LC-ωPBE-D3(BJ)": 0.2, "CCSD(T)": 0.7, "ωB97M-V in C-PCM": 1.2}}], "net_reaction": {"about": "That bond's reaction with the neutral reagent, between separate molecules in the continuum with no explicit water, each at 1 mol/L but for water, which is pure. Against eight measured equilibria, ωB97M-V's net reactions are 28 kJ/mol (109%) too favourable for the four in which HF replaces a borate's OH, and 6 (47%) off on average for the rest. Against the NBS tables (Wagman et al., J. Phys. Chem. Ref. Data 11, Suppl. 2, 1982), ωB97M-V in SMD hydrates a lone HF 14 kJ/mol (43%) too weakly, and a water 4 kJ/mol (16%) too strongly, which by itself makes the side with HF too high.", "smiles": "F + [SiH3]O[SiH2]O[SiH3] >> F[SiH2]O[SiH3] + O[SiH3]", "free_energy_at_25_C_kJ_per_mol": {"ωB97M-V": -27.2, "PBE0-D3(BJ)": -24.4, "r²SCAN-D4": -29.2, "LC-ωPBE-D3(BJ)": -23.3, "CCSD(T)": -25.1, "ωB97M-V in C-PCM": -24.3}, "energy_without_thermal_terms_by_ωB97M-V_kJ_per_mol": -23.5}, "other_saddles_or_held_points": {"about": "These are the structures' own B3LYP-D4 energies, with no thermal terms, above the reactants' complex. None is on the paths above.", "list": [{"between": ["the reactants' complex", "an adduct"], "is_a_saddle": true, "energy_kJ_per_mol": 19.3, "changing_bonds_ang": ["Si–O 2.30"]}, {"between": ["the reactants' complex", "an adduct"], "is_a_saddle": true, "energy_kJ_per_mol": 41.9, "changing_bonds_ang": ["Si–O 1.87", "F–H 1.22", "O–H 1.29", "O–H 1.13", "O–H 1.14"]}, {"between": ["an adduct", "an adduct"], "is_a_saddle": true, "energy_kJ_per_mol": 68.2, "changing_bonds_ang": ["F–H 1.30", "O–H 1.36", "O–H 1.09", "O–H 1.22", "O–H 1.10", "O–H 1.20"]}, {"between": ["an adduct", "a side reaction's product"], "is_a_saddle": true, "energy_kJ_per_mol": 75.3, "changing_bonds_ang": ["Si–O 1.84", "Si–O 3.15"]}]}, "starts_in_the_search": 28890, "doubts": ["Some of these results are doubtful; see the notes after them."], "series": ["Si–OSiH₃, with OSiH₃ or H on the centre, in which what changes is the number of H groups on the centre", "SiH₂(OSiH₃)–OSiH₃ with each etchant"], "structures_ang": {"the separate cluster": ["Si 0.548 -2.071 0.782", "O 0.091 -0.633 1.444", "Si -0.015 0.991 1.271", "O 0.068 1.395 -0.311", "Si -0.510 1.224 -1.845", "H 1.959 -2.357 1.134", "H 0.407 -2.004 -0.694", "H -0.331 -3.131 1.326", "H 1.122 1.634 1.957", "H -1.312 1.419 1.835", "H 0.535 0.589 -2.682", "H -1.727 0.377 -1.837", "H -0.835 2.566 -2.381"], "the reactants' complex": ["Si -1.415 1.630 1.322", "O -0.630 2.158 -0.025", "Si 0.353 1.775 -1.275", "O -0.250 0.560 -2.191", "Si -0.983 -0.914 -2.189", "F 0.485 -0.510 0.433", "O 2.583 -1.629 -0.670", "O -0.930 -2.339 1.594", "O 2.264 0.373 2.144", "H -0.480 1.369 2.439", "H -2.243 0.437 1.044", "H -2.317 2.738 1.727", "H 1.731 1.498 -0.832", "H 0.354 2.967 -2.154", "H -1.627 -1.057 -3.520", "H -0.004 -2.013 -2.033", "H -2.031 -0.998 -1.149", "H 2.270 -2.177 -1.404", "H 1.760 -1.221 -0.291", "H -0.401 -1.624 1.141", "H -1.840 -2.012 1.580", "H 1.555 0.068 1.517", "H 1.797 0.919 2.793"], "held point 1": ["Si -3.180 -2.877 -1.794", "O -2.396 -1.456 -2.082", "Si -1.117 -0.532 -1.630", "O -0.733 -0.917 -0.091", "Si 0.438 -1.204 1.031", "F 1.544 1.342 -0.657", "O -0.192 2.631 0.671", "O 1.782 2.893 2.662", "O 3.462 1.359 1.000", "H -3.787 -2.859 -0.441", "H -2.231 -4.014 -1.889", "H -4.240 -3.024 -2.817", "H -1.545 0.876 -1.720", "H 0.019 -0.830 -2.528", "H -0.007 -2.374 1.830", "H 0.587 -0.043 1.933", "H 1.727 -1.532 0.381", "H -0.382 3.446 0.184", "H 0.467 2.123 0.096", "H 2.714 1.299 0.320", "H 2.455 2.358 2.183", "H 3.596 0.453 1.314", "H 1.019 2.884 2.042"], "intermediate 1": ["Si -0.297 -2.176 -0.184", "O -0.193 -1.079 1.034", "Si 0.726 0.310 1.265", "O 1.406 0.227 -0.414", "Si 2.883 -0.128 -1.011", "F 0.033 0.470 2.900", "O -2.677 0.946 2.385", "O -2.817 0.869 -0.431", "O -0.550 1.291 -1.970", "H -1.192 -3.260 0.292", "H 1.022 -2.774 -0.512", "H -0.881 -1.603 -1.421", "H 0.125 1.626 0.945", "H 2.070 0.145 1.880", "H 3.580 -1.145 -0.179", "H 2.740 -0.662 -2.391", "H 3.752 1.079 -1.072", "H -1.746 0.771 2.630", "H -2.686 0.913 1.402", "H 0.211 0.927 -1.448", "H -3.132 -0.007 -0.701", "H -0.376 2.242 -2.032", "H -2.001 1.017 -0.970"], "held point 2": ["Si -2.451 -1.487 -1.030", "O -1.227 -0.504 -1.541", "Si 0.296 -0.236 -2.026", "O 0.589 -0.085 1.325", "Si 0.445 -1.628 1.736", "F 0.298 -0.315 -3.653", "O -1.173 1.772 0.960", "O 1.038 3.451 0.477", "O 2.748 1.229 0.767", "H -2.118 -2.903 -1.306", "H -3.674 -1.106 -1.774", "H -2.664 -1.283 0.419", "H 0.703 1.136 -1.696", "H 1.222 -1.291 -1.583", "H -0.019 -2.510 0.617", "H 1.739 -2.227 2.202", "H -0.536 -1.854 2.847", "H -1.628 1.581 0.127", "H -0.534 0.992 1.096", "H 0.201 2.954 0.619", "H 1.723 2.747 0.538", "H 1.934 0.653 0.963", "H 3.089 0.912 -0.082"], "the products' complex": ["Si -1.738 -1.529 1.069", "O -0.600 -0.354 1.005", "Si 1.030 -0.268 1.776", "O -1.013 1.691 -0.570", "Si 0.022 2.975 -0.494", "F 2.621 -0.163 2.524", "O 1.730 -0.827 0.333", "O 0.513 -2.008 -1.781", "O -1.094 0.014 -2.842", "H -2.698 -1.326 -0.045", "H -2.494 -1.483 2.351", "H -1.139 -2.884 0.949", "H 0.865 1.199 1.953", "H 0.631 -1.260 2.814", "H 1.435 2.550 -0.664", "H -0.101 3.705 0.793", "H -0.356 3.879 -1.607", "H 0.974 -1.588 -1.011", "H 1.224 -2.269 -2.386", "H -0.871 0.917 0.059", "H -0.526 -0.715 -2.505", "H 2.693 -0.916 0.382", "H -1.107 0.658 -2.104"]}, "notes_on_the_results": {"doubts": ["The highest point of the climb is held point 2, and no saddle, so the barrier is only a rough one."]}, "run_times": ["search by a learned potential (OrbMol-v2) plus a model of solvation, 8 runs (10 to 23 atoms): 97 to 1,303 s each on 16 vCPUs (AMD EPYC, Intel Xeon).", "convergence of saddles, with the descents to their ends, by B3LYP-D4 in C-PCM water, in PySCF, 15 runs (23 atoms): 66 to 1,551 s each on 8 vCPUs (AMD EPYC, Intel Xeon).", "relaxation of the lowest candidates by B3LYP-D4 in C-PCM water, in PySCF, 6 runs (23 atoms): 283 to 401 s each on 8 vCPUs (AMD EPYC, Intel Xeon).", "vibrations by B3LYP-D4 in C-PCM water, in PySCF, 6 runs (23 atoms): 340 to 570 s each on 16 vCPUs (AMD EPYC).", "def2-TZVPD single points in PySCF, in four functionals in SMD water, and in ωB97M-V also in C-PCM and a vacuum, 11 runs (2 to 23 atoms): 11 to 618 s each on 4 vCPUs (AMD EPYC, Intel Xeon).", "relaxed scan of a bond by B3LYP-D4 in C-PCM water, in PySCF, 2 runs (23 atoms): 402 to 508 s each on 8 vCPUs (Intel Xeon).", "relaxation of the lowest candidates by B3LYP-D4 in C-PCM water, in PySCF, 5 runs (2 to 13 atoms): 12 to 205 s each on 4 vCPUs (AMD EPYC, Intel Xeon).", "vibrations by B3LYP-D4 in C-PCM water, in PySCF, 5 runs (2 to 13 atoms): 7 to 270 s each on 4 vCPUs (AMD EPYC, Intel Xeon).", "search by a learned potential (OrbMol-v2) plus a model of solvation, 3 runs (2 to 9 atoms): 11 to 202 s each on 4 vCPUs (AMD EPYC)."]}